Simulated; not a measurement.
{"formula": "PdCrTe4", "space_group": "P2/m", "property": "magnetic ground state among collinear orders", "method": {"name": "r²SCAN+rVV10", "program": "dft", "known_error": "On metals of V to Ni other than oxides and halides in our tests, it told rightly whether a magnet has a net moment or is an antiferromagnet in 82 of 96, made strong magnets' net moments 14% too large on average, and gave moments to 13 of 22 that have no magnetic order. Its competing phases and elements may have used one too. Put on one zero, their energies agreed within 0.13 meV per atom in nine of ten, but about one magnetic run in fifty ended in another state."}, "notes": ["The moments are spins alone, and a site's is that within a sphere whose radius is about 0.4 of its atom's shortest bond.", "A label such as Te1 counts that element's sites, in the structure's order.", "The values with spin–orbit coupling rest on a further run, with no atom moved and the spins started along c. All the others leave it out.", "Plain r²SCAN's moments in the antiferromagnetic metals that we tested were about right where the measured ones are large, but 1 to 2 μB too high where those are about 2 μB or less. Plain r²SCAN also gives moments, small or large, to many metals that have no magnetic order."], "caution": "Some of these results are doubtful; see the notes after them.", "structure": {"cell": {"a": 5.559, "b": 4.017, "c": 6.85, "beta": 90.1}, "sites": [["Pd", "1a", 0, 0, 0], ["Cr", "1f", 0, 0.5, 0.5], ["Te", "2m", 0.2645, 0, 0.6614], ["Te", "2n", 0.2477, 0.5, 0.1637]], "relaxed_in": "r²SCAN+rVV10", "starting_structure": "a calculated one, made by putting other elements into a structure from the Materials Project or the Crystallography Open Database and relaxing it with the learned potential PET-OMat"}, "values": {"magnetic_order": "antiferromagnetic", "kind_of_order_is_decided_in_this_method": true, "net_moment_μB_per_formula_unit": 0.0, "site_moments_μB": {"Cr": [3.03, -3.03], "Te1": [0.12, -0.12], "Te2": [0.08, -0.08]}, "with_spin_orbit": {"sizes_of_spin_moments_μB": {"Cr": 3.04}}, "without_it_on_the_same_k_points": {"sizes_of_spin_moments_μB": {"Cr": 3.04}}, "list_of_orders": [{"order": "the ground state's order (spins opposed in none of the Cr–Cr pairs at 4.01 Å, all at 5.58 Å and all at 6.84 Å)", "energy_meV_per_magnetic_atom": -25}, {"order": "spins opposed in none of the Cr–Cr pairs at 4.01 Å, all at 5.58 Å and none at 6.84 Å", "energy_meV_per_magnetic_atom": -10.2}, {"order": "spins opposed in none of the Cr–Cr pairs at 4.01 Å, none at 5.58 Å and all at 6.84 Å", "energy_meV_per_magnetic_atom": -9.6}, {"order": "parallel spins", "energy_meV_per_magnetic_atom": 0}, {"order": "spins opposed in all of the Cr–Cr pairs at 4.01 Å, none at 5.58 Å and all at 6.84 Å", "energy_meV_per_magnetic_atom": 33}]}, "ground_state": {"method": "r²SCAN+rVV10", "program": "dft", "energy_above_hull_meV_per_atom": 14}, "notes_on_the_results": {"notes": ["By their coarse meshes of k-points, the list's energies can be several meV off.", "Spins are parallel out to 4.02 Å, and opposed in all of the Cr–Cr pairs at 5.56 Å and in all at 6.86 Å. The spins form alternating (1 0 −1) layers, 4.3 Å apart.", "This is the lowest state found from nine collinear starts. The list's distances and energies, per Cr, are from rougher runs with fewer k-points, on the structure relaxed from parallel spins. With the two compared states relaxed and with the full k-points, this state lies 22 meV per Cr below parallel spins. The list leaves out further states, from +34 up."]}}